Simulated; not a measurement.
{"formula": "Fr2AuO2", "space_group": "I4/mmm", "property": "Mössbauer parameters", "of": {"nucleus": "197Au"}, "method": {"name": "r²SCAN+rVV10", "program": "dft", "known_error": "Those of linear gold(I) were 11 to 38% too small, and those of square-planar gold(III) up to 1.9 mm/s off, most of all where the measured one is near zero. These runs use the DFT code's usual PAW data, as the ground state did."}, "notes": ["The hyperfine field rests on the calculated magnetic order, leaves out its orbital and dipolar parts, which can be as large, and isn't given as a value. It has hardly been tested at this nucleus, and may be several times off.", "Spin–orbit coupling is left out, which can move the gradients at and beside Au. In our tests it moved some heavy elements' by next to nothing, and Bi's in Bi₂Se₃ by over half.", "The gradients are those of the magnetic state, whose order, uneven filling of the orbitals or slight distortion can give a site a gradient or an asymmetry that the structure's symmetry forbids.", "The line was fitted to shifts from −1.47 to +2.45 mm/s, so one outside that range may be further off.", "The remaining notes are on the crystal's structure and ground state.", "Nearly all the compounds of Fr from which the hull is built are copies of like elements' compounds, so a missing competing phase is likelier than usual.", "Without a U, r²SCAN+rVV10 can turn an insulating oxide or halide with moments into a metal.", "r²SCAN+rVV10 can give a metal moments that are too large, or that the real one lacks, and can choose the wrong order."], "caution": "The crystal's structure or ground state is in some doubt; see the notes after the results.", "structure": {"cell": {"a": 4.432, "c": 14.309}, "sites": [["Fr", "4e", 0, 0, 0.3474], ["Au", "2a", 0, 0, 0], ["O", "4e", 0, 0, 0.1339]], "relaxed_in": "r²SCAN+rVV10", "starting_structure": "a guess, made by putting other elements into another crystal's structure, with its cell estimated from like compounds, by learned potentials and a fit to DFT's volumes"}, "values": {"sites": {"Au": {"isomer_shift_mm_per_s": null, "quadrupole_splitting_mm_per_s": -6.85, "Vzz_1e21_V_per_m2": -61.9, "asymmetry": 0.51, "Vzz_axis": "along c (towards a neighbouring O)", "contact_hyperfine_field_T": null}}}, "ground_state": {"method": "r²SCAN+rVV10", "program": "dft", "energy_above_hull_meV_per_atom": 6, "magnetic_order": "ferromagnetic", "kind_of_order_is_decided_in_this_method": false}, "notes_on_the_results": {"notes": ["The parameters are for atoms at rest. Velocities are for the γ ray of 77.3 keV. The splitting has the sign of eQVzz, for the ground level's tabulated quadrupole moment Q of +547 mb (Stone, IAEA, INDC(NDS)-0833, 2021).", "At Au the isomer shift comes out as +5.84 mm/s.", "At Au the calculation gives a contact hyperfine field of −36.3 T, counted as positive along the crystal's net spin moment.", "By Löwdin's projections in the DFT code, Au's d orbitals hold 9.30 electrons, and dxy + dx²−y² − (dxz + dyz)/2 − dz² is +0.56, with z along the axis of Vzz. These counts move charge from anions to cations, so they compare only between sites with like neighbours, and to about 0.03 electron. A positive imbalance makes Vzz more positive, but uneven p orbitals, which aren't counted, often outweigh it.", "The isomer shift is against a source in Pt, from the density at the nucleus by a straight line that is fitted to the measured shifts of 12 sites. It misses those by nearly a fifth of their range, so the shift isn't given as a value.", "The remaining notes are on the crystal's structure and ground state.", "A distortion to a lower symmetry strains the crystal by up to 1.6%, which is averaged out in the structure that is given."]}, "run_times": {"this_property": ["r²SCAN+rVV10 single point with electric field gradients (5 atoms, 3,087 k-points, spin-polarised): 54 s on 16 vCPUs (Intel Xeon).", "r²SCAN+rVV10 single point with electric field gradients on a coarser k-mesh as a check (5 atoms, 1,536 k-points, spin-polarised): 6.3 min on 4 vCPUs (Intel Xeon).", "r²SCAN+rVV10 single point (5 atoms, 720 k-points, spin-polarised): 24 s on 16 vCPUs (Intel Xeon).", "Together these used 46 vCPU-minutes."]}}